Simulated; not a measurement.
{"formula": "Zr2Sn", "space_group": "P4/nmm", "property": "Mössbauer parameters", "of": {"nucleus": "119Sn"}, "method": {"name": "r²SCAN", "program": "dft", "known_error": "These runs use the DFT code's usual PAW data, as the ground state did."}, "notes": ["The parameters are for atoms at rest. Velocities are for the γ ray of 23.87 keV. The splitting has the sign of eQVzz, for the excited level's tabulated quadrupole moment Q of −132 mb (Stone, IAEA, INDC(NDS)-0833, 2021).", "The hyperfine field rests on the calculated magnetic order, leaves out its orbital and dipolar parts, and isn't given as a value. At Sb in Pd₂MnSb it was 15% too large (Phys. Rev. C 13, OSTI 7362589).", "The isomer shift is against CaSnO₃ or SnO₂, from the density at the nucleus by a straight line that is fitted to the measured shifts of 27 sites. How well it ranks similar crystals hasn't been tested.", "Spin–orbit coupling is left out, which can move the gradients at and beside Sn. In our tests it moved some heavy elements' by next to nothing, and Bi's in Bi₂Se₃ by over half.", "The gradients are those of the magnetic state, whose order, uneven filling of the orbitals or slight distortion can give a site a gradient or an asymmetry that the structure's symmetry forbids."], "caution": "The crystal's structure or ground state is in some doubt; see the notes after the results.", "values": {"sites": {"Sn": {"isomer_shift_mm_per_s": 1.66, "quadrupole_splitting_mm_per_s": 0.32, "Vzz_1e21_V_per_m2": -3.88, "asymmetry": 0.19, "Vzz_axis": "along c (towards a neighbouring Zr)", "contact_hyperfine_field_T": null}}}, "structure": {"origin_choice": 2, "cell": {"a": 4.138, "c": 8.074}, "sites": [["Zr", "2a", 0.75, 0.25, 0], ["Zr", "2c", 0.25, 0.25, 0.3573], ["Sn", "2c", 0.25, 0.25, 0.7233]], "relaxed_in": "r²SCAN", "starting_structure": "a calculated one from the Alexandria database"}, "ground_state": {"method": "r²SCAN", "program": "dft", "energy_above_hull_meV_per_atom": 43, "magnetic_order": "antiferromagnetic", "kind_of_order_is_decided_in_this_method": false}, "notes_on_the_results": {"notes": ["At Sn the calculation gives a contact hyperfine field of size 1.8 T.", "By Löwdin's projections in the DFT code, Sn's valence shell holds 1.33 s and 3.25 p electrons, of which the p orbital along the axis of Vzz holds 1.13 electrons, and the two across it 1.06 each on average. These counts move charge from anions to cations, so they compare only between sites with like neighbours, and to about 0.03 electron. In our tests an imbalance of under 0.2 electron followed the gradient poorly. In a few test crystals an s electron was worth about +3.6 mm/s of shift, and a p electron −0.4.", "The remaining notes are on the crystal's structure and ground state.", "Another structure of this formula, one built by analogy with a form of Ti₂Sn, in space group P6_3/mmc, lies 13 meV per atom below the crystal.", "The magnetic order is undecided, since the lowest states are too close to rank with confidence. Only some starts reach its moments, and DFT often gives such a metal moments that the real one lacks, so this one's may not be real.", "In its magnetic order, a distortion strains the crystal by up to 0.5% and shifts atoms by up to 0.01 Å, which is averaged out in the structure that is given."]}, "run_times": {"this_property": ["r²SCAN single point with electric field gradients (12 atoms, 672 k-points, spin-polarised): 93 s on 16 vCPUs (Intel Xeon).", "r²SCAN single point with electric field gradients on a coarser k-mesh as a check (12 atoms, 324 k-points, spin-polarised): 55 s on 16 vCPUs (Intel Xeon).", "r²SCAN single point (12 atoms, 400 k-points, spin-polarised): 35 s on 16 vCPUs (AMD EPYC).", "Together these used 49 vCPU-minutes."]}}